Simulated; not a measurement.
{"property": "how strain changes a hop's barrier", "host": "wurtzite AlN", "formula": "AlN", "defect": "an interstitial He", "symbol": "He_i", "method": "Plane-wave PAW DFT, in a supercell of 160 sites with one k-point away from Γ, Gaussian smearing of 0.01 eV and no symmetry, at 0 K and without vibrations, dispersion or spin–orbit coupling. The starts are the lowest form and the highest saddle of the lowest path for long-range travel that a search with elastic bands had found in r²SCAN, without strain and with an older build. r²SCAN relaxed the atoms to 0.005 eV/Å without strain, and to 0.01 at each strain of the series. The saddle, to twice those forces, came from a minimum-mode search that tested its curvature and order once but not its ends, and was mostly followed by relaxations across that mode and our own Newton steps along it. HSE06 and PBEsol each moved the atoms again, without strain. Each method has its own lattice and elastic constants, and its cutoff's middle is 570 eV in r²SCAN, 510 eV in HSE06 and 510 eV in PBEsol. Each relaxed cell was searched for lower electronic states. A strained one starts from the unstrained structure and magnetic order, so another form may come lower under strain. Dipoles come from the stress less the perfect supercell's, averaged over the defect's own symmetry.", "known_error": "This kind missed its check against measurements. The main methods missed five measured migration volumes, all small, by 93% of their mean size on average. Only one was in a host with a gap, germanium, where r²SCAN has the right sign but over twice the size. No saddle's anisotropy was checked. A migration volume can depend on the supercell's size, mostly in oxides and Ge. In r²SCAN a larger supercell changed 13 of 77 migration volumes by over 10% and 0.5 Å³, with a median of 19% among those. Ten of them were among the 32 in oxides, and two among the five in Ge.", "definitions": "Strain and stress are positive in tension. The conventional cell's a lies along x and its b in the plane of x and y, and tensors are listed as xx, yy, zz, yz, xz and xy. The elastic dipole is minus the formation energy's slope in the strain, with the atoms' chemical potentials fixed. The relaxation volume is that energy's slope in the pressure, where 1 Å³ is 6.24 meV/GPa. It's the crystal's change of volume at a fixed number of sites. An atom's listed neighbours are only its nearest, and may leave out bonds that are over about a tenth longer. The barrier is the saddle's energy over the lowest form's, which needn't lie beside it, and leaves out the defect's formation. The migration dipole is the saddle's less the mean over the lowest form's orientations, and a positive migration volume means that pressure raises the barrier. Under biaxial strain the crystal is a film on the named plane with a free face, and under uniaxial stress a bar along the named direction with free sides, both by linear elasticity.", "notes": ["This charge needn't be the stable one at a given Fermi level.", "Without strain, one such path runs only along one line, or any equivalent one, and the search found none as low that spreads further."], "host_crystal": {"space_group": "P6_3mc", "a_b_c_Å": {"r²SCAN": [3.107, 3.107, 4.979], "HSE06": [3.105, 3.105, 4.968], "PBEsol": [3.113, 3.113, 4.982]}, "volume_per_atom_Å3": {"r²SCAN": 10.41, "HSE06": 10.37, "PBEsol": 10.45}, "bulk_modulus_GPa": {"r²SCAN": 210, "HSE06": 212, "PBEsol": 200}, "elastic_constants_in_r²SCAN_GPa": {"C11": 407, "C12": 137, "C13": 105, "C33": 383, "C44": 123, "C66": 135}, "band_gap_eV": {"r²SCAN": 4.91, "HSE06": 5.62, "PBEsol": 4.11}, "gap_under_pressure_meV_per_GPa": {"r²SCAN": 42.1, "HSE06": 43.7, "PBEsol": 41.2}}, "lowest_form": {"charge": 0, "net_spin_μB": 0, "structure_in_r²SCAN": {"point_group_within_0.1_Å": "3m", "in_words": "One He lies between the sites, with 3 Al at 1.99 Å and 6 N at 2.14 to 2.27 Å.", "nearest_atoms_Å": ["He 0.00 0.00 0.00", "Al -1.58 -0.92 -0.79", "Al 1.58 -0.92 -0.79", "Al 0.00 1.83 -0.79", "N -1.57 -0.91 1.14", "N 1.57 -0.91 1.14", "N 0.00 1.82 1.14", "N 1.56 0.90 -1.37", "N 0.00 -1.81 -1.37", "N -1.56 0.90 -1.37"]}, "Bader_charges_and_volumes_in_r²SCAN": "He -0.11 e and 4.0 Å³; the perfect host's Al +2.50 e and 3.7 Å³; the perfect host's N -2.50 e and 17.1 Å³", "elastic_dipole_eV": {"r²SCAN": [4.4, 4.4, 3.6, 0.0, 0.0, 0.0], "HSE06": [4.4, 4.4, 3.5, 0.0, 0.0, 0.0], "PBEsol": [4.2, 4.2, 3.2, 0.0, 0.0, 0.0]}, "relaxation_volume_Å3": {"r²SCAN": 3.1, "HSE06": 3.1, "PBEsol": 3.1}}, "saddle": {"charge": 0, "net_spin_μB": 0, "structure_in_r²SCAN": {"point_group_within_0.1_Å": "3m", "in_words": "One He lies between the sites, with 3 N at 1.91 Å and 3 Al at 1.92 Å.", "nearest_atoms_Å": ["He 0.00 0.00 0.00", "N 1.65 0.95 -0.07", "N -1.65 0.95 -0.07", "N 0.00 -1.91 -0.07", "Al 1.60 -0.93 0.50", "Al -1.60 -0.93 0.50", "Al 0.00 1.85 0.50"]}, "Bader_charges_and_volumes_in_r²SCAN": "He -0.12 e and 4.2 Å³", "elastic_dipole_eV": {"r²SCAN": [10.3, 10.3, 0.7, 0.0, 0.0, 0.0], "HSE06": [10.2, 10.2, 0.8, 0.0, 0.0, 0.0], "PBEsol": [9.7, 9.7, 0.7, 0.0, 0.0, 0.0]}, "relaxation_volume_Å3": {"r²SCAN": 5.1, "HSE06": 5.0, "PBEsol": 5.1}}, "hop": {"largest_moves_between_its_ends": "He by (0.0, 0.0, 2.5) Å", "barrier_eV": {"r²SCAN": 1.76, "HSE06": 1.73, "PBEsol": 1.65}, "migration_dipole_eV": {"r²SCAN": [5.8, 5.8, -2.9, 0.0, 0.0, 0.0], "HSE06": [5.8, 5.8, -2.7, 0.0, 0.0, 0.0], "PBEsol": [5.5, 5.5, -2.5, 0.0, 0.0, 0.0]}, "migration_volume_Å3": {"r²SCAN": 2.0, "HSE06": 1.9, "PBEsol": 2.0}, "slopes_of_the_barrier": {"meV_per_%_of_biaxial_strain": {"(0 0 1)": {"r²SCAN": -132, "HSE06": -131, "PBEsol": -126}}, "meV_per_%_of_strain_under_uniaxial_stress": {"[1 0 0]": {"r²SCAN": -47, "HSE06": -46, "PBEsol": -44}}}, "classical_rates_with_an_assumed_prefactor_of_1e13_per_s": {"at_400_°C": {"log10_of_hops_per_s": {"r²SCAN": -0.2, "HSE06": 0.0, "PBEsol": 0.6}, "factor_at_1_GPa_of_pressure": {"r²SCAN": 0.81, "HSE06": 0.81, "PBEsol": 0.81}, "range_of_the_methods_in_decades": 0.8}, "at_1000_°C": {"log10_of_hops_per_s": {"r²SCAN": 6.0, "HSE06": 6.1, "PBEsol": 6.5}, "factor_at_1_GPa_of_pressure": {"r²SCAN": 0.89, "HSE06": 0.9, "PBEsol": 0.89}, "range_of_the_methods_in_decades": 0.4}}}, "agreement_of_the_methods": "Each of the defect's volumes and slopes has 3 methods. Of the 5 that aren't close to zero, they agree on every sign, and their range is a median 3% of the largest size.", "series_in_r²SCAN": {"hydrostatic_pressure": {"volume_change_%": [-1.5, 0.0, 1.5], "pressure_GPa": [3.24, 0.0, -3.05], "lowest_form": {"change_in_formation_energy_meV": [62, 0, -61], "mean_distance_from_He_to_its_3_nearest_Al_Å": [1.983, 1.994, 2.004]}, "saddle": {"change_in_formation_energy_meV": [101, 0, -99], "mean_distance_from_He_to_its_3_nearest_N_Å": [1.898, 1.906, 1.915]}, "barrier_eV": [1.798, 1.759, 1.721]}, "biaxial_strain_on_(0 0 1)": {"strain_%": [-2.0, -1.0, 0.0, 1.0, 2.0], "stress_GPa": [-10.58, -5.08, 0.0, 4.68, 8.97], "volume_change_per_unit_strain": 1.45, "lowest_form": {"change_in_formation_energy_meV": [142, 70, 0, -68, -135], "mean_distance_from_He_to_its_3_nearest_Al_Å": [1.957, 1.976, 1.994, 2.011, 2.031]}, "saddle": {"change_in_formation_energy_meV": [422, 206, 0, -197, -386], "mean_distance_from_He_to_its_3_nearest_N_Å": [1.872, 1.889, 1.906, 1.923, 1.941]}, "barrier_eV": [2.038, 1.895, 1.759, 1.63, 1.508]}, "uniaxial_stress_along_[1 0 0]": {"strain_%": [-1.0, 0.0, 1.0], "stress_GPa": [-3.56, 0.0, 3.39], "volume_change_per_unit_strain": 0.52, "lowest_form": {"change_in_formation_energy_meV": [26, 0, -24], "mean_distance_from_He_to_its_3_nearest_Al_Å": [1.987, 1.994, 2.0]}, "saddle": {"change_in_formation_energy_meV": [72, 0, -73], "mean_distance_from_He_to_its_3_nearest_N_Å": [1.9, 1.906, 1.912]}, "barrier_eV": [1.805, 1.759, 1.71]}}, "run_times": ["r²SCAN relaxation and search for lower states of the perfect supercell, in the DFT code (160 atoms): 79 s on 8 vCPUs (AMD EPYC).", "r²SCAN relaxation and search for lower states, in the DFT code (161 atoms): 165 s on 8 vCPUs (Intel Xeon).", "r²SCAN relaxations and searches for lower states under strain of the perfect supercell, in the DFT code, 3 runs (160 atoms): 119 to 241 s each on 8 vCPUs (AMD EPYC).", "r²SCAN relaxations and searches for lower states under strain, in the DFT code (161 atoms): 1,028 s on 8 vCPUs (Intel Xeon).", "r²SCAN saddle search and search for lower states, in the DFT code (161 atoms): 330 s on 8 vCPUs (AMD EPYC).", "r²SCAN saddle searches and searches for lower states under strain, in the DFT code (161 atoms): 589 s on 8 vCPUs (AMD EPYC).", "HSE06 relaxation and search for lower states of the perfect supercell, in the DFT code (160 atoms): 27 s on one H200.", "HSE06 relaxation and search for lower states, in the DFT code (161 atoms): 20 s on one H200.", "HSE06 saddle search and search for lower states, in the DFT code (161 atoms): 20 s on one H200.", "PBEsol relaxation and search for lower states of the perfect supercell, in the DFT code (160 atoms): 36 s on 8 vCPUs (AMD EPYC).", "PBEsol relaxation and search for lower states, in the DFT code (161 atoms): 45 s on 8 vCPUs (AMD EPYC).", "PBEsol saddle search and search for lower states, in the DFT code (161 atoms): 125 s on 8 vCPUs (Intel Xeon)."]}